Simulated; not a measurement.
{"formula": "La2NpS5", "space_group": "Pnma", "property": "relaxed structure and formation energy", "method": {"name": "r²SCAN", "program": "dft", "known_error": "On compounds of Pa to Cm in our tests, with or without rVV10, it missed over 50 measured formation enthalpies by 0.07 to 0.08 eV per atom and 147 volumes by 2.2% on average."}, "notes": ["A learned potential took the relaxation's first steps, and DFT finished it. No distortion of lower symmetry was looked for, except any that an order of spins or orbitals brings, so the crystal may be unstable against one.", "The values with spin–orbit coupling rest on a further run, with no atom moved and the spins started along c. All the others leave it out. With Pa to Cm we haven't tested the coupling's effect on the formation energy against measurement, and it can differ much between functionals and between programs.", "The hull is built from a list of measured and predicted phases of these elements, in the same method. Most of those were relaxed by a learned potential and then loosely by DFT, which in a few left the potential's cell as it was.", "In our tests the cohesive energies of Th to Cm missed by up to 1 eV per atom.", "A label such as S1 counts that element's sites, in the structure's order.", "Our list of phases has no other structure of this formula, so none was compared.", "A partly filled 5f shell has several states in r²SCAN, and a calculation can end in one that is up to 0.1 eV per atom above the lowest, with another gap and another ranking of the magnetic orders.", "The moments on neptunium are the spins alone, without the orbital moment, which opposes the spin and is usually as large or larger. The real moments on neptunium, and their order, may be quite different, or they may vanish.", "Neptunium has no stable isotope, so this crystal is radioactive.", "With spin–orbit coupling a gap in r²SCAN is usually too narrow, so it needn't be nearer the real one than the gap without.", "r²SCAN can choose the wrong magnetic order, or give one to a crystal that really has none."], "caution": "Some of these results are doubtful; see the notes after them.", "structure": {"cell": {"a": 11.978, "b": 8.281, "c": 7.602}, "sites": [["La", "8d", 0.1739, 0.0014, 0.0342], ["Np", "4c", 0.0043, 0.25, 0.5559], ["S", "4c", 0.0018, 0.25, 0.9504], ["S", "4c", 0.189, 0.25, 0.3399], ["S", "4c", 0.2884, 0.25, 0.8171], ["S", "8d", 0.0908, 0.5346, 0.6674]], "relaxed_in": "r²SCAN", "before_relaxation": {"source": "a calculated one from the Alexandria database", "space_group": "Pnma", "cell": {"a": 11.991, "b": 8.225, "c": 7.572}, "sites": [["La", "8d", 0.1748, 0.0015, 0.0323], ["Np", "4c", 0.0052, 0.25, 0.5587], ["S", "4c", 0.0016, 0.25, 0.9503], ["S", "4c", 0.1894, 0.25, 0.3383], ["S", "4c", 0.288, 0.25, 0.8145], ["S", "8d", 0.0908, 0.5359, 0.6648]]}}, "values": {"formation_energy_eV_per_atom": -2.336, "energy_above_hull_meV_per_atom": 0, "cohesive_energy_eV_per_atom": 5.71, "band_gap_eV": 1.08, "gap_is_direct": true, "least_direct_gap_eV": 1.08, "density_g_per_cm3": 5.95, "volume_Å3_per_atom": 23.56, "magnetic_order": "antiferromagnetic", "kind_of_order_is_decided_in_this_method": false, "net_moment_μB_per_formula_unit": 0.0, "formation_energy_with_spin_orbit_eV_per_atom": -2.332, "band_gap_with_spin_orbit_eV": 0.97, "dimensions_of_bonding": 3, "is_polar": false, "nearest_neighbours_Å": {"Np–S": 2.71, "La–S": 2.96}, "neighbours": {"La": "8 S at 2.96 to 3.11 Å [1 more S at 3.91 Å]", "Np": "7 S at 2.71 to 3.00 Å", "S1": "4 La (2 at 2.96 and 2 at 2.98 Å) and 1 Np at 3.00 Å", "S2": "1 Np at 2.75 Å and 4 La (2 at 3.04 and 2 at 3.11 Å)", "S3": "1 Np at 2.76 Å and 4 La (2 at 2.97 and 2 at 3.03 Å)", "S4": "2 Np at 2.71 Å and 2 La at 2.98 and 3.01 Å"}, "lowest_mixture_of_other_formulas": [{"formula": "LaNp2S5", "space_group": "P2_1/c", "share_of_atoms": 0.5, "formation_energy_eV_per_atom": -2.22, "structure_is_by_analogy": true}, {"formula": "La2S3", "space_group": "Pnma", "share_of_atoms": 0.273, "formation_energy_eV_per_atom": -2.517, "structure_is_from": "the Materials Project"}, {"formula": "La10S19", "space_group": "P4_2/n", "share_of_atoms": 0.227, "formation_energy_eV_per_atom": -2.214, "structure_is_from": "the Materials Project"}], "energy_above_that_mixture_meV_per_atom": -36}, "notes_on_the_results": {"notes": ["Through its 8 S, La shares faces with 4 La, edges with 1 La and 4 Np, and corners with 6 La and 2 Np. Through its 7 S, Np shares edges with 8 La and 2 Np, and corners with 4 La.", "The formation energy is relative to double hcp La, α-Np and orthorhombic S₈.", "The relaxed crystal is itself among the listed phases, one built by analogy with a form of La₂US₅.", "The magnetic order is undecided, since the lowest states are too close to rank with confidence.", "The gap depends on the order: in r²SCAN and on the same k-points, another state, with a net moment of 3.0 μB per formula unit, has a gap that is 0.08 eV narrower.", "The band gap is direct, at the zone-boundary point k = (0, 0, 0.5). The conduction bands are as low at Γ, to within 0.01 eV. r²SCAN puts the filled 5f levels of neptunium too high and the empty ones too low, so the real gap may be much wider than r²SCAN's. Here k is in the reciprocal axes of the conventional cell.", "Its band edges weren't searched for again with spin–orbit coupling, so its gap with that may be too wide."]}, "run_times": {"relaxation_and_ground_state": ["The learned potential PET-OMat, first guess at the structure, which DFT may not use (32 atoms): 8 s on 4 vCPUs (Intel Xeon).", "r²SCAN single point, 10 runs (spin-polarised): from 48 s (64 atoms, 9 k-points, light settings) to 4.5 min (32 atoms, 72 k-points) on 16 vCPUs (Intel Xeon), summing to 17 min.", "r²SCAN single point, 5 runs (32 atoms, 8 k-points, light settings): from 84 s to 3.4 min (spin-polarised) on 4 vCPUs (Intel Xeon), summing to 11 min.", "r²SCAN relaxation (32 atoms, 24 k-points, spin-polarised, 8 steps): 6.4 min on 16 vCPUs (Intel Xeon).", "r²SCAN single point with band energies, 3 runs (32 atoms, spin-polarised): from 59 s (8 k-points, bands at 16 k-points) to 5.7 min (72 k-points, bands at 55 k-points) on 16 vCPUs (Intel Xeon), summing to 11 min.", "r²SCAN+SOC single point with band energies (32 atoms, 8 k-points, bands at 16 k-points): 14 min on 16 vCPUs (Intel Xeon).", "Together these used 14 vCPU-hours."]}}